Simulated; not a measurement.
{"formula": "Sb2Te", "space_group": "P-3m1", "property": "dilute substitutional solute", "of": {"solute": "Se"}, "method": {"name": "r²SCAN+rVV10 supercell, relaxed in a fixed cell and corrected for its strain", "program": "dft", "known_error": "In pure non-magnetic metals, plain r²SCAN missed 22 measured heats of solution by 0.13 eV on average and up to 0.5, 32 changes of volume by 0.6 Å³ and up to 3.8, with transition metals' the worst, and 18 bindings with a vacancy by 0.07 eV and up to 0.2, and all three heats at saturation were 0.3 to 0.7 eV too high; no compound was checked."}, "notes": ["One atom of Se took the place of one of Te or Sb in a supercell of 63 atoms that repeats every 11.4 Å, and the atoms were relaxed in the fixed cell. Each of five unlike sites was calculated.", "An element's sites are numbered in the order in which the structure lists them.", "The values leave out spin–orbit coupling."], "caution": "Some of these results are doubtful; see the notes after them.", "structure": {"cell": {"a": 4.31, "c": 17.787}, "sites": [["Sb", "2c", 0, 0, 0.3489], ["Sb", "2d", "1/3", "2/3", 0.11], ["Sb", "2d", "1/3", "2/3", 0.4343], ["Te", "1a", 0, 0, 0], ["Te", "2d", "1/3", "2/3", 0.7948]], "relaxed_in": "r²SCAN+rVV10", "starting_structure": "a calculated one from the Materials Project"}, "values": {"replaces": "Te", "site": ["Te", "1a", 0, 0, 0], "heat_of_solution_from_its_element_eV": -0.41, "chemical_potential_of_the_replaced_atom_for_that_heat_from_its_element_eV": -0.22, "heat_of_solution_at_saturation_eV": 0.12, "change_of_volume_Å3_per_solute_atom": -6.1}, "ground_state": {"method": "r²SCAN+rVV10", "program": "dft", "energy_above_hull_meV_per_atom": 6, "magnetic_order": "none"}, "notes_on_the_results": {"notes": ["Its heat of solution on Te1 is −0.41 eV, counted from trigonal Se (space group P3_121), so dissolving it gives off heat. That is for the growth of the host that favours the solute most, with a chemical potential, counted from the element at 0 K, of −0.22 eV for Te, in equilibrium with elemental Sb and solid Sb₈Te₉. The heat would be −0.36 eV on Te2, 0.20 eV on Sb1, 0.32 eV on Sb3 and 0.76 eV on Sb2, in the growth that favours each. At saturation the heat on Te1 is 0.12 eV, with chemical potentials, counted from the elements at 0 K, of −0.53 eV for Se and −0.22 eV for Te, in equilibrium with elemental Sb, solid Sb₈Te₉ and solid Sb₂Te₂Se from the Materials Project. The higher the heat at saturation, the less dissolves.", "With the Se on Te1, relaxing moves the nearest atoms: 6 Sb by 0.09 Å inwards. The Se stays on the site, and as nearest neighbours has 6 Sb at 3.07 Å. By the cell's stress and the host's bulk modulus, each atom of Se would shrink the crystal by 6.1 Å³, or 19% of a mean atom's volume. The solute is set against the supercell relaxed without it, which lies 0.02 eV above the undistorted crystal. This state has no moments, and no run started with one on the solute.", "On Te2 the Se would change the volume by −6.5 Å³, and has 6 Sb at 2.82 to 3.71 Å. On Sb1 it would change the volume by −4.8 Å³, and has 3 Sb at 2.80 Å. On Sb3 it would change the volume by −6.5 Å³, and has 6 Sb at 2.81 to 3.59 Å. On Sb2 it would change the volume by −0.7 Å³, ends 1.23 Å off the site, and has 3 Te at 2.77 Å.", "No site between the atoms was calculated. Each cell was relaxed again after the Se had been pushed 0.3 Å off its place, so that no symmetry could hold it. That gained no more than 0.02 eV. A lower form may still have been missed. Zero-point motion and the entropy of vibrations are left out.", "Only the neutral solute was calculated. The host's bands only touch or overlap slightly, so the real crystal may have a gap, and a charged solute may then cost less.", "The remaining notes are on the crystal's structure and ground state.", "The ground state's bands, in r²SCAN+rVV10, touch or overlap only slightly, and that functional can close a real gap."]}, "run_times": {"this_property": ["Choice of a supercell: 4 s on 16 vCPUs (Intel Xeon).", "r²SCAN+rVV10 single point, 3 runs (9 atoms, 168 k-points): 12 to 13 s each on 4 vCPUs (AMD EPYC), summing to 38 s.", "r²SCAN+rVV10 single point, 15 runs (63 atoms): from 38 s (9 k-points, spin-polarised) to 69 s (24 k-points) on 16 vCPUs (AMD EPYC), summing to 14 min.", "r²SCAN+rVV10 relaxation in a fixed cell, 17 runs (63 atoms, 9 k-points): from 32 s (6 steps) to 5.7 min (spin-polarised, 17 steps) on 16 vCPUs (AMD EPYC), summing to 30 min.", "Together these used 12 vCPU-hours.", "Its runs, timed or not, include those on the perfect crystal, but not any shared ones behind its elements' energies and its competing phases."]}}